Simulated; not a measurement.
{"formula": "RhIrPt", "space_group": "I4mm", "property": "electric field gradients and quadrupole couplings", "method": {"name": "r²SCAN", "program": "dft", "known_error": "These runs use's own PAW data, which differ from the ground state's."}, "notes": ["The gradients are for atoms at rest. Vzz is the tensor's principal value of largest size. A coupling is the size of eQVzz/h, for the isotope's tabulated quadrupole moment Q (Stone, IAEA, INDC(NDS)-0833, 2021).", "Spin–orbit coupling is left out, which can move the gradients at and beside Ir and Pt. In our tests it moved some heavy elements' by next to nothing, and Bi's in Bi₂Se₃ by over half.", "We haven't compared a gradient at Pt with measurement, so the known error doesn't cover it."], "caution": "Some of these results are doubtful; see the notes after them.", "values": {"sites": {"Rh": {"Vzz_1e21_V_per_m2": -1.55, "asymmetry": 0.0}, "Ir": {"Vzz_1e21_V_per_m2": 0.69, "asymmetry": 0.0, "Vzz_axis": "along c", "isotope": "191Ir", "quadrupole_coupling_size_MHz": 13.7, "highest_NQR_line_MHz": 6.84}, "Pt": {"Vzz_1e21_V_per_m2": 0.65, "asymmetry": 0.0}}}, "structure": {"cell": {"a": 2.726, "c": 11.642}, "sites": [["Rh", "2a", 0, 0, 0], ["Ir", "2a", 0, 0, 0.3439], ["Pt", "2a", 0, 0, 0.6731]], "relaxed_in": "r²SCAN", "starting_structure": "a calculated one from the Alexandria database"}, "ground_state": {"method": "r²SCAN", "program": "dft", "energy_above_hull_meV_per_atom": 43, "magnetic_order": "none"}, "notes_on_the_results": {"notes": ["At Ir, a coarser mesh of k-points changes the gradient by 11%.", "By Löwdin's projections in the DFT code, Ir's d orbitals hold 7.85 electrons, and dxy + dx²−y² − (dxz + dyz)/2 − dz² is −0.02, with z along the axis of Vzz. These counts move charge from anions to cations, so they compare only between sites with like neighbours, and to about 0.03 electron. A positive imbalance makes Vzz more positive, but uneven p orbitals, which aren't counted, often outweigh it.", "The gradient at Pt is what is left of large parts that cancel.", "The gradient at Ir is less sure than the known error says.", "At Rh and Pt, a coarser mesh of k-points may change the gradient by up to a quarter, or by 0.04 × 10²¹ V/m² where it is small."]}, "run_times": {"this_property": ["r²SCAN single point with electric field gradients (3 atoms, 24,696 k-points): 2.0 min on 4 vCPUs (Intel Xeon).", "r²SCAN single point with electric field gradients on a coarser k-mesh as a check (3 atoms, 9,000 k-points): 44 s on 4 vCPUs (Intel Xeon).", "r²SCAN single point (3 atoms, 4,608 k-points): 29 s on 4 vCPUs (Intel Xeon).", "Together these used 13 vCPU-minutes."]}}